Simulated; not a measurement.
{"formula": "CoRhAs", "space_group": "P4/nmm", "property": "orbital make-up of the electronic states", "method": {"name": "r²SCAN, with Löwdin's projections of the states", "program": "our DFT code", "known_error": "In our tests on 61 crystals, our DFT code and VASP agreed within 0.05 eV on a centre and 1 point on a share nine times in ten, but another choice of orbitals often changes a share by 10 to 60% of itself, and typically moves a centre by 0.1 eV, or by 0.3 for an early metal's d and 0.7 for a metal's p."}, "notes": ["Our DFT code projects the states on free atoms' orbitals, made orthogonal by Löwdin's method, and our own script averages over energy, so counts and shares are approximate.", "A shell's centre is the mean energy of the middle 80% of its filled states, over all its element's atoms, and its marks are the means around their 10% and 90% points. Its count includes its share of the bonds, so a formally empty shell has one too.", "Energies are from the Fermi level, and states are counted down to −12 eV, or −17 for As 4s and As 4p. A shell may have gaps between its marks, so its centre is a mean and needn't be a level. Weight in a distant band can pull a mark far out, and the centre too.", "Densities of states are of both spins, and are converged to about 5%, except beside narrow peaks and in dips. Those at the Fermi level are averaged over about 0.1 eV, so beside a steep edge they take in its tail.", "The rest of the states lies in shells that aren't named, such as most elements' outer s, or in no orbital, as between the atoms. Most metals' empty p shells aren't projected on, so their neighbours' counts and shares take in part of that weight.", "The remaining notes are on the crystal's structure and ground state.", "r²SCAN puts the magnetic metals Cr, Fe and Co too low in energy beside many of their compounds, so one that has been made can seem unstable, most of all where that element is among its competing phases.", "r²SCAN can give a metal moments that are too large, or that the real one lacks, and can choose the wrong order."], "caution": "The crystal's structure or ground state is in some doubt; see the notes after the results.", "values": {"filled_shells": {"Co 3d": {"electrons_per_atom": 7.9, "centre_eV": -1.98, "lower_mark_eV": -4.4, "upper_mark_eV": -0.5}, "Rh 4d": {"electrons_per_atom": 8.3, "centre_eV": -2.57, "lower_mark_eV": -5.3, "upper_mark_eV": -0.7}, "As 4s": {"electrons_per_atom": 1.5, "centre_eV": -12.82, "lower_mark_eV": -13.6, "upper_mark_eV": -8.9}, "As 4p": {"electrons_per_atom": 3.5, "centre_eV": -5.41, "lower_mark_eV": -7.1, "upper_mark_eV": -2.5}}, "states_at_the_fermi_level_per_eV_per_atom": 0.56, "mean_states_per_eV_per_atom_in_ranges_from_the_fermi_level": {"−1.5 to 0 eV": 1.28, "−0.3 to 0 eV": 0.61, "0 to 0.3 eV": 0.67, "0 to 1.5 eV": 0.45}, "shares_at_the_fermi_level_percent": {"Co 3d": 56, "Rh 4d": 33, "As 4p": 6, "As 4s": 2, "the rest": 3}, "states_at_the_fermi_level_per_eV_per_atom_of_its_element": {"Co 3d": 0.95, "Rh 4d": 0.55, "As 4s": 0.04, "As 4p": 0.1}}, "structure": {"origin_choice": 2, "cell": {"a": 3.614, "c": 6.002}, "sites": [["Co", "2a", 0.75, 0.25, 0], ["Rh", "2c", 0.25, 0.25, 0.3622], ["As", "2c", 0.25, 0.25, 0.7564]], "relaxed_in": "r²SCAN", "starting_structure": "a calculated one from the Alexandria database"}, "ground_state": {"method": "r²SCAN", "program": "our DFT code", "energy_above_hull_meV_per_atom": 108, "magnetic_order": "antiferromagnetic"}, "notes_on_the_results": {"notes": ["Within 1.5 eV of the Fermi level the density of states, per eV and atom and averaged over about 0.1 eV, is highest (1.73) at the lower end of that range. Within 1.5 eV of the Fermi level it is lowest (0.22) at +0.65 eV.", "The remaining notes are on the crystal's structure and ground state.", "In its magnetic order, a distortion strains the crystal by up to 0.6% and shifts atoms by up to 0.02 Å, which is averaged out in the structure that is given."]}, "run_times": {"this_property": ["Our DFT code, r²SCAN single point with density of states (12 atoms, 360 k-points, 2,178-point k-mesh for the density of states, spin-polarised): 77 s on 16 vCPUs (AMD EPYC)."]}}